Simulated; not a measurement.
{"formula": "LaNiRhAl2", "space_group": "P4/nmm", "property": "plasma frequency and Fermi velocity", "method": {"name": "r²SCAN", "program": "The DFT code and BoltzTraP2 26.3.1", "known_error": "In our tests on 28 metals, its plasma frequencies missed the measured ones by 13% in the median and were mostly too high, most of all in the magnets Fe and FeSn, at 1.7 and 2.6 times the measured."}, "notes": ["BoltzTraP2 interpolated the bands from 720 irreducible k-points. The sums over the Fermi surface are at 300 K, without spin–orbit coupling. The plasma frequency is Drude's, unscreened. All electrons are taken to have one mean free path λ, which isn't calculated. Correlations that make electrons heavier are left out."], "values": {"plasma_frequency_eV": 3.56, "rms_fermi_velocity_1e5_m_per_s": 3.95, "resistivity_times_mean_free_path_1e-16_ohm_m2": 16.6, "lowest_plasma_frequency_eV": 2.67, "highest_plasma_frequency_eV": 3.93, "resistivity_times_mean_free_path_along_best_axis_1e-16_ohm_m2": 13.5, "resistivity_times_mean_free_path_along_worst_axis_1e-16_ohm_m2": 30.6}, "structure": {"origin_choice": 2, "cell": {"a": 4.294, "c": 9.845}, "sites": [["La", "2c", 0.25, 0.25, 0.2454], ["Ni", "2c", 0.25, 0.25, 0.6263], ["Rh", "2a", 0.75, 0.25, 0], ["Al", "2b", 0.75, 0.25, 0.5], ["Al", "2c", 0.25, 0.25, 0.8761]], "relaxed_in": "r²SCAN", "starting_structure": "a calculated one from the Open Quantum Materials Database"}, "ground_state": {"method": "r²SCAN", "program": "dft", "energy_above_hull_meV_per_atom": 48, "magnetic_order": "none"}, "notes_on_the_results": {"notes": ["The plasma frequency is 3.93 eV in the ab plane and 2.67 along c, with a root mean square of 3.56. On their own k-mesh, these sums have 0.57 states per eV and atom at the Fermi level.", "The resistivity times λ is 13.5 × 10⁻¹⁶ Ω m² in the ab plane and 30.6 along c, with a harmonic mean of 16.6."]}, "run_times": {"this_property": ["r²SCAN single point with band energies (10 atoms, 256 k-points, bands at 50 k-points): 16 s on 4 vCPUs (AMD EPYC).", "r²SCAN single point with band energies, 6 runs (10 atoms, 256 k-points): from 8 s (bands at 126 k-points) to 22 s (bands at 720 k-points) on 16 vCPUs (AMD EPYC), summing to 81 s.", "BoltzTraP2, band interpolation and Boltzmann transport, 4 runs (10 atoms, 9 bands): from 4 s (288 irreducible k-points) to 8 s (720 irreducible k-points) on 4 vCPUs, summing to 22 s.", "Together these used 24 vCPU-minutes."]}}